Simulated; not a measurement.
{"formula": "ScInO3", "space_group": "P6_3/mmc", "property": "lattice thermal conductivity", "of": {"temperature_K": 300}, "method": {"name": "the phonons' Boltzmann equation with three-phonon, four-phonon and isotope scattering, and wave-like tunnelling between branches, on forces from r²SCAN", "program": "The DFT code, phono3py 4.13 and FourPhonon 1.3, with our own scripts for the force constants", "known_error": "In our test of r²SCAN near 300 K on 44 crystals that are bonded in three dimensions, it lay typically 13% above single crystals' measured values and 50% above polycrystals', and one in ten was off by a factor of 2."}, "notes": ["The conductivity is a mean over directions, for the perfect lattice as it is at 0 K, whether or not that survives to this temperature.", "The force constants were fitted to the forces in 68 randomly displaced supercells, with Born charges found by perturbation theory with r²SCAN.", "The strongest bonds set the cubic forces' share, which says little of a loosely held atom.", "The carriers' medians are weighted by the heat that each mode carries, and that of the free path needn't be the product of the other two. These medians follow whichever modes still carry the heat, so more scattering can raise them.", "Branches are counted from the lowest at each wavevector.", "The phonons' mesh has 1,125 wavevectors, and a listed mode's share of the heat is that of all its equivalent wavevectors together. The modes nearest Γ also stand for the longer waves that the mesh misses, so their shares, and those of the lowest frequencies, depend on the mesh.", "Tunnelling between branches is in the conductivity, and is left out of the shares of the heat and of the medians.", "The crystal is taken as perfectly ordered, and any mixing of its elements on one kind of site, as in a solid solution, would usually lower the conductivity, and greatly if their masses differ widely.", "An element's sites are numbered in the order in which the structure lists them.", "Wavevectors q are in the reciprocal axes of the conventional cell.", "The remaining notes are on the crystal's structure and ground state.", "The gap in r²SCAN is typically 20 to 30% too narrow, by our tests."], "caution": "The crystal's structure or ground state is in some doubt; see the notes after the results.", "values": {"conductivity_W_per_m_K": 13, "conductivity_by_axis_W_per_m_K": {"a": 14, "b": 14, "c": 11}, "isotopically_pure_conductivity_W_per_m_K": 13, "conductivity_in_100_nm_grains_W_per_m_K": 8.6, "conductivity_by_axis_within_one_100_nm_grain_W_per_m_K": {"a": 10, "b": 10, "c": 5.8}, "frequency_below_which_heat_is_carried_in_100_nm_grains_cm-1": {"50%": 144, "90%": 316}, "percent_of_heat_by_the_lowest_three_branches_in_100_nm_grains": 32, "lattice_thermal_diffusivity_mm2_per_s": 5.0, "isochoric_heat_capacity_MJ_per_m3_K": 2.53, "heat_carriers": {"median_free_path_nm": 22, "median_speed_km_per_s": 3.4, "median_lifetime_ps": 5.7, "percent_of_heat_capacity_that_carries_half_the_heat": 2.3}, "frequency_below_which_heat_is_carried_cm-1": {"50%": 97, "90%": 272}, "percent_of_heat_by_frequency_cm-1": {"0 to 50": 25, "50 to 100": 25, "100 to 150": 14, "150 to 200": 15, "200 to 250": 9, "250 to 300": 4, "300 to 350": 2, "350 to 400": 2, "over 400": 4}, "percent_of_heat_by_branch": {"1": 15, "2": 19, "3": 15, "4": 5, "5": 6, "6": 4, "7 to 30": 35}, "modes_that_carry_the_most_heat": [{"branch": 2, "at": "q = (1/15, 0, 0)", "equivalent_wavevectors": 6, "frequency_cm-1": 27, "speed_km_per_s": 3.4, "lifetime_ps": 130, "percent_of_heat": 4.2}, {"branch": 3, "at": "q = (1/15, 0, 1/5)", "equivalent_wavevectors": 12, "frequency_cm-1": 62, "speed_km_per_s": 6.2, "lifetime_ps": 24, "percent_of_heat": 4.1}, {"branch": 3, "at": "q = (1/15, 0, 0)", "equivalent_wavevectors": 6, "frequency_cm-1": 53, "speed_km_per_s": 6.6, "lifetime_ps": 30, "percent_of_heat": 3.6}, {"branch": 2, "at": "q = (1/15, 0, 1/5)", "equivalent_wavevectors": 12, "frequency_cm-1": 36, "speed_km_per_s": 3.7, "lifetime_ps": 57, "percent_of_heat": 3.5}, {"branch": 1, "at": "q = (1/15, 0, 1/5)", "equivalent_wavevectors": 12, "frequency_cm-1": 29, "speed_km_per_s": 3.2, "lifetime_ps": 55, "percent_of_heat": 2.5}, {"branch": 1, "at": "q = (0, 0, 1/5)", "equivalent_wavevectors": 2, "frequency_cm-1": 19, "speed_km_per_s": 3.5, "lifetime_ps": 310, "percent_of_heat": 2.5}, {"branch": 2, "at": "q = (0, 0, 1/5)", "equivalent_wavevectors": 2, "frequency_cm-1": 19, "speed_km_per_s": 3.5, "lifetime_ps": 310, "percent_of_heat": 2.5}, {"branch": 3, "at": "q = (0, 0, 1/5)", "equivalent_wavevectors": 2, "frequency_cm-1": 37, "speed_km_per_s": 6.9, "lifetime_ps": 76, "percent_of_heat": 2.3}], "heat_capacity_weighted_anharmonic_linewidth_percent_of_frequency": 2.2, "cubic_forces_at_classical_thermal_displacements_percent_of_harmonic": 16, "four_phonon_percent_of_heat_carrying_phonons_scattering": 4, "tunnelling_percent_of_conductivity": 3}, "structure": {"cell": {"a": 3.434, "c": 12.532}, "sites": [["Sc", "2c", "1/3", "2/3", 0.25], ["In", "2a", 0, 0, 0], ["O", "2b", 0, 0, 0.25], ["O", "4f", "1/3", "2/3", 0.0814]], "relaxed_in": "r²SCAN", "starting_structure": "a calculated one from the Alexandria database"}, "ground_state": {"method": "r²SCAN", "program": "dft", "energy_above_hull_meV_per_atom": 89, "magnetic_order": "none"}, "notes_on_the_results": {"notes": ["The conductivity would be 5% higher without four-phonon scattering, and unchanged in the relaxation-time approximation.", "Our own correction for the longest sound waves, which phono3py's mesh samples poorly, gives 10% of the conductivity.", "The grains' walls are taken to scatter every phonon. The conductivity in grains includes 0.38 W/(m K) of tunnelling, which was calculated again with the walls' scattering added to the modes' widths. The values by axis within one grain include tunnelling.", "By the fitted force constants, the lowest optical mode at Γ is 72 cm⁻¹, moving the atoms mostly perpendicular to c, with 85% of its kinetic energy on In and 15% on O (15% on O2); and the lowest mode of the waves that double the cell, at A, is 45 cm⁻¹, moving the atoms mostly perpendicular to c, with 61% of its kinetic energy on In, 21% on O (14% on O2) and 18% on Sc. A mode can be low because its atoms are heavy, so these shares needn't show which atom is held most loosely.", "A separate calculation of its harmonic spectrum, by frozen waves, found no imaginary mode at its own wavevectors.", "The remaining notes are on the crystal's structure and ground state.", "Another structure of this formula, one from OQMD in space group R-3, lies 52 meV per atom below the crystal."]}, "run_times": {"this_property": ["Drawing of randomly displaced supercells: 1 s on 4 vCPUs (AMD EPYC).", "r²SCAN single point, 70 runs: from 7 s (30 atoms, 4 k-points) to 18 s (50 atoms, 4 k-points) on 4 vCPUs (AMD EPYC), summing to 16 min.", "r²SCAN single point, 2 runs (50 atoms, 12 k-points): 9 to 10 s each on 16 vCPUs (AMD EPYC).", "r²SCAN DFPT permittivity and Born charges with their ground state (10 atoms, 192 k-points, further k-points of its own for the field's response): 9 s on 16 vCPUs (AMD EPYC).", "phono3py and FourPhonon, phonon Boltzmann transport with three-phonon scattering and randomly sampled four-phonon processes, after a fit of force constants to given forces (10 atoms, 1,125 three-phonon q-points): 2.7 min on 16 vCPUs (Intel Xeon).", "Together these used 1.9 vCPU-hours."]}}